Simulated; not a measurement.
{"series": "Wet etching by H₃PO₄, with 3 further water molecules: SiF₃ bound to a bridging C", "what_changes": "the group that leaves", "about": "These values are gathered from the members' own records, and the series may have further members that aren't given here. A pair of members is compared in the methods that have both. The methods disagree on it if two put it in opposite orders, each by more than any stated margin, and it's otherwise too close to tell if one is within that margin. Signs are counted likewise. A percentage is null where the mean size is within the margin. Agreement between methods doesn't show that they're right.", "quantities": [{"quantity": "the free-energy barrier at 25 °C, in kJ/mol, as the largest rise from the separate reactants, their complex or an intermediate", "methods_and_checks": ["Each cluster is a free molecule, whose name gives the bond that breaks after a dash, or as atoms 1 and 2 of its SMILES, and one step's rate isn't a film's etch rate. The functionals' values are def2-TZVPD single points by PySCF 2.15.1, in SMD water unless another continuum is named, on B3LYP-D4's structures, which a learned potential proposed, and with B3LYP-D4's vibrations. Any CCSD(T) is Psi4 1.11's DLPNO, with MP2's correction to the basis limit and ωB97M-V's solvation. The separate reactants are the cluster alone, and the etchant with its waters, each at 1 mol/L but for water, which is pure. Every method's barrier is along the path whose top is the lowest found by ωB97M-V, though it may start from a minimum beside that path, and every method's highest free energy is on that same path, which needn't be the lowest by the other methods. These calculations missed their check against measurements. ωB97M-V's barriers are 13 kJ/mol (17%) off on average for molecules in water, and order 49 of 53 clearly different pairs rightly, but its differences are about as far off as the measured ones are large. Against films' etch rates it's 27 kJ/mol (30%) off for Si, Ge and their compounds, and 44 (54%) too low for metals' oxides. It orders only 24 of 35 clear pairs of films rightly, and wrongly makes nitride faster than silica in dilute HF, and Ge slower than Si in H₂O₂."], "members": [{"member": "SiF₃–CH₃", "note": "Associative.", "ωB97M-V": 161.1, "PBE0-D3(BJ)": 154.4, "r²SCAN-D4": 140.4, "LC-ωPBE-D3(BJ)": 158.5, "ωB97M-V in C-PCM": 162.8}, {"member": "SiF₃–CH₂SiH₃", "note": "Associative.", "ωB97M-V": 149.5, "PBE0-D3(BJ)": 148.6, "r²SCAN-D4": 133.7, "LC-ωPBE-D3(BJ)": 147.0, "ωB97M-V in C-PCM": 150.7}], "agreement": {"margin": 4.0, "all methods": {"on_each_member's_sign": {"agree": 2, "disagree": 0}, "on_each_pair's_order": {"agree": 1, "disagree": 0}}, "PBE0-D3(BJ) against ωB97M-V": {"on_each_member's_sign": {"agree": 2, "disagree": 0}, "on_each_pair's_order": {"agree": 1, "disagree": 0}, "mean_difference": -3.8, "mean_absolute_difference_as_percent_of_the_mean_size": 2.4, "mean_absolute_difference_in_changes_between_members_as_percent_of_their_mean_size": 50.0}, "r²SCAN-D4 against ωB97M-V": {"on_each_member's_sign": {"agree": 2, "disagree": 0}, "on_each_pair's_order": {"agree": 1, "disagree": 0}, "mean_difference": -18.2, "mean_absolute_difference_as_percent_of_the_mean_size": 11.8, "mean_absolute_difference_in_changes_between_members_as_percent_of_their_mean_size": 42.2}, "LC-ωPBE-D3(BJ) against ωB97M-V": {"on_each_member's_sign": {"agree": 2, "disagree": 0}, "on_each_pair's_order": {"agree": 1, "disagree": 0}, "mean_difference": -2.55, "mean_absolute_difference_as_percent_of_the_mean_size": 1.6, "mean_absolute_difference_in_changes_between_members_as_percent_of_their_mean_size": 0.9}, "ωB97M-V in C-PCM against ωB97M-V": {"on_each_member's_sign": {"agree": 2, "disagree": 0}, "on_each_pair's_order": {"agree": 1, "disagree": 0}, "mean_difference": 1.45, "mean_absolute_difference_as_percent_of_the_mean_size": 0.9, "mean_absolute_difference_in_changes_between_members_as_percent_of_their_mean_size": 4.3}}}, {"quantity": "the path's highest free energy above the separate reactants at 25 °C, in kJ/mol", "methods_and_checks": ["Each cluster is a free molecule, whose name gives the bond that breaks after a dash, or as atoms 1 and 2 of its SMILES, and one step's rate isn't a film's etch rate. The functionals' values are def2-TZVPD single points by PySCF 2.15.1, in SMD water unless another continuum is named, on B3LYP-D4's structures, which a learned potential proposed, and with B3LYP-D4's vibrations. Any CCSD(T) is Psi4 1.11's DLPNO, with MP2's correction to the basis limit and ωB97M-V's solvation. The separate reactants are the cluster alone, and the etchant with its waters, each at 1 mol/L but for water, which is pure. Every method's barrier is along the path whose top is the lowest found by ωB97M-V, though it may start from a minimum beside that path, and every method's highest free energy is on that same path, which needn't be the lowest by the other methods. These calculations missed their check against measurements. ωB97M-V's barriers are 13 kJ/mol (17%) off on average for molecules in water, and order 49 of 53 clearly different pairs rightly, but its differences are about as far off as the measured ones are large. Against films' etch rates it's 27 kJ/mol (30%) off for Si, Ge and their compounds, and 44 (54%) too low for metals' oxides. It orders only 24 of 35 clear pairs of films rightly, and wrongly makes nitride faster than silica in dilute HF, and Ge slower than Si in H₂O₂."], "members": [{"member": "SiF₃–CH₃", "ωB97M-V": 161.1, "PBE0-D3(BJ)": 154.4, "r²SCAN-D4": 140.4, "LC-ωPBE-D3(BJ)": 158.5, "ωB97M-V in C-PCM": 162.8}, {"member": "SiF₃–CH₂SiH₃", "ωB97M-V": 149.5, "PBE0-D3(BJ)": 148.6, "r²SCAN-D4": 133.7, "LC-ωPBE-D3(BJ)": 147.0, "ωB97M-V in C-PCM": 150.7}], "agreement": {"margin": 4.0, "all methods": {"on_each_member's_sign": {"agree": 2, "disagree": 0}, "on_each_pair's_order": {"agree": 1, "disagree": 0}}, "PBE0-D3(BJ) against ωB97M-V": {"on_each_member's_sign": {"agree": 2, "disagree": 0}, "on_each_pair's_order": {"agree": 1, "disagree": 0}, "mean_difference": -3.8, "mean_absolute_difference_as_percent_of_the_mean_size": 2.4, "mean_absolute_difference_in_changes_between_members_as_percent_of_their_mean_size": 50.0}, "r²SCAN-D4 against ωB97M-V": {"on_each_member's_sign": {"agree": 2, "disagree": 0}, "on_each_pair's_order": {"agree": 1, "disagree": 0}, "mean_difference": -18.2, "mean_absolute_difference_as_percent_of_the_mean_size": 11.8, "mean_absolute_difference_in_changes_between_members_as_percent_of_their_mean_size": 42.2}, "LC-ωPBE-D3(BJ) against ωB97M-V": {"on_each_member's_sign": {"agree": 2, "disagree": 0}, "on_each_pair's_order": {"agree": 1, "disagree": 0}, "mean_difference": -2.55, "mean_absolute_difference_as_percent_of_the_mean_size": 1.6, "mean_absolute_difference_in_changes_between_members_as_percent_of_their_mean_size": 0.9}, "ωB97M-V in C-PCM against ωB97M-V": {"on_each_member's_sign": {"agree": 2, "disagree": 0}, "on_each_pair's_order": {"agree": 1, "disagree": 0}, "mean_difference": 1.45, "mean_absolute_difference_as_percent_of_the_mean_size": 0.9, "mean_absolute_difference_in_changes_between_members_as_percent_of_their_mean_size": 4.3}}}, {"quantity": "the free energy of the whole reaction with the neutral reagent, between separate molecules with no explicit water at 25 °C, in kJ/mol", "methods_and_checks": ["Each cluster is a free molecule, whose name gives the bond that breaks after a dash, or as atoms 1 and 2 of its SMILES, and one step's rate isn't a film's etch rate. The functionals' values are def2-TZVPD single points by PySCF 2.15.1, in SMD water unless another continuum is named, on B3LYP-D4's structures, which a learned potential proposed, and with B3LYP-D4's vibrations. Any CCSD(T) is Psi4 1.11's DLPNO, with MP2's correction to the basis limit and ωB97M-V's solvation. The separate reactants are the cluster alone, and the etchant with its waters, each at 1 mol/L but for water, which is pure.", "Against eight measured equilibria, ωB97M-V's net reactions are 28 kJ/mol (109%) too favourable for the four in which HF replaces a borate's OH, and 6 (47%) off on average for the rest."], "members": [{"member": "SiF₃–CH₃", "ωB97M-V": -56.9, "PBE0-D3(BJ)": -52.2, "r²SCAN-D4": -61.7, "LC-ωPBE-D3(BJ)": -53.2, "CCSD(T)": -62.4, "ωB97M-V in C-PCM": -65.6}, {"member": "SiF₃–CH₂SiH₃", "ωB97M-V": -57.2, "PBE0-D3(BJ)": -52.3, "r²SCAN-D4": -61.7, "LC-ωPBE-D3(BJ)": -52.1, "CCSD(T)": -61.6, "ωB97M-V in C-PCM": -63.7}], "agreement": {"margin": 4.0, "all methods": {"on_each_member's_sign": {"agree": 2, "disagree": 0}, "on_each_pair's_order": {"agree": 0, "disagree": 0, "too_close_to_tell": 1}}, "PBE0-D3(BJ) against ωB97M-V": {"on_each_member's_sign": {"agree": 2, "disagree": 0}, "on_each_pair's_order": {"agree": 0, "disagree": 0, "too_close_to_tell": 1}, "mean_difference": 4.8, "mean_absolute_difference_as_percent_of_the_mean_size": 8.4, "mean_absolute_difference_in_changes_between_members_as_percent_of_their_mean_size": null}, "r²SCAN-D4 against ωB97M-V": {"on_each_member's_sign": {"agree": 2, "disagree": 0}, "on_each_pair's_order": {"agree": 0, "disagree": 0, "too_close_to_tell": 1}, "mean_difference": -4.65, "mean_absolute_difference_as_percent_of_the_mean_size": 8.2, "mean_absolute_difference_in_changes_between_members_as_percent_of_their_mean_size": null}, "LC-ωPBE-D3(BJ) against ωB97M-V": {"on_each_member's_sign": {"agree": 2, "disagree": 0}, "on_each_pair's_order": {"agree": 0, "disagree": 0, "too_close_to_tell": 1}, "mean_difference": 4.4, "mean_absolute_difference_as_percent_of_the_mean_size": 7.7, "mean_absolute_difference_in_changes_between_members_as_percent_of_their_mean_size": null}, "CCSD(T) against ωB97M-V": {"on_each_member's_sign": {"agree": 2, "disagree": 0}, "on_each_pair's_order": {"agree": 0, "disagree": 0, "too_close_to_tell": 1}, "mean_difference": -4.95, "mean_absolute_difference_as_percent_of_the_mean_size": 8.7, "mean_absolute_difference_in_changes_between_members_as_percent_of_their_mean_size": null}, "ωB97M-V in C-PCM against ωB97M-V": {"on_each_member's_sign": {"agree": 2, "disagree": 0}, "on_each_pair's_order": {"agree": 0, "disagree": 0, "too_close_to_tell": 1}, "mean_difference": -7.6, "mean_absolute_difference_as_percent_of_the_mean_size": 13.3, "mean_absolute_difference_in_changes_between_members_as_percent_of_their_mean_size": null}}}]}